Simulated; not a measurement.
{"formula": "BaCuZnGa2", "space_group": "I-4m2", "property": "optical response and colour of a metal", "method": {"name": "r²SCAN", "program": "dft", "known_error": "In our tests on 21 metals, its reflectance near 633 nm missed the measured one by 4 percentage points in the median, but by 19 to 28 in copper, TiN and AuAl₂, and in an earlier test by 38 in VN."}, "notes": ["The spectrum is that of independent particles, without local fields or spin–orbit coupling. The free electrons' damping isn't calculated, but taken as 0.1 eV. The transitions between bands are smeared by 0.1 eV, and their lifetimes, which would smooth peaks and dips, are left out.", "A reflectance is a flat surface's at normal incidence, and the colour is that of its mirror reflection in daylight. They and ε are means over polarisations. The film is free-standing and has that mean ε, and the sunlight is AM1.5G. The sphere is far smaller than the wavelength, and a value for a range is a mean over photon energy. The dip is the lowest clear local minimum from 390 to 750 nm, and its place is only rough.", "r²SCAN puts the filled d bands of Cu too high, so any transitions from them begin too low, in a true metal by some tenths of an eV.", "The lowest plasmon is taken as the first energy at which ε₁ rises through zero with an ε₂ under 2, or under 5 if that zero is sharp. The strongest peak of energy loss can lie far higher. Over 8 eV ε₁ often grazes zero, so the plasmon can be many eV wide, and another zero could have counted. Its energy hasn't been tested against measurement."], "values": {"unscreened_plasma_energy_of_free_electrons_eV": 4.74, "least_unscreened_plasma_energy_over_polarisations_eV": 4.66, "polarisation_of_plasmon_and_onset": "none, as they are those of the mean ε", "lowest_plasmon_eV": 11.67, "interband_onset_eV": null, "reflectance_percent": {"450 nm": 51, "550 nm": 49, "633 nm": 57, "650 nm": 58}, "permittivity_at_633_nm": {"ε1": -5.1, "ε2": 15}, "dip_in_reflectance": {"wavelength_nm": 410, "reflectance_percent": 47}, "interband_ε2": {"0.5 eV": 44, "0.75 eV": 34, "1 eV": 24, "1.25 eV": 23, "1.5 eV": 19, "2 eV": 14, "3 eV": 11, "5 eV": 5.2}, "plasmonic_quality_−ε1/ε2_at_633_nm": 0.34, "colour_CIELAB": {"L*": 77, "a*": 5, "b*": 0, "C*": 5}, "sunlight_absorbed_by_an_opaque_piece_percent": 40, "daylight_through_a_10_nm_film_percent": 31, "width_of_hyperbolic_range_eV": 0.0, "absorption_of_a_small_sphere_in_water_um2_per_um3": {"400 to 700 nm": 20, "700 to 1350 nm": 6.2}, "mean_interband_ε2_from_800_to_2500_nm": 27}, "structure": {"cell": {"a": 4.5, "c": 10.504}, "sites": [["Ba", "2a", 0, 0, 0], ["Cu", "2c", 0, 0.5, 0.25], ["Zn", "2d", 0, 0.5, 0.75], ["Ga", "4e", 0, 0, 0.3668]], "relaxed_in": "r²SCAN", "starting_structure": "a calculated one from the Alexandria database"}, "ground_state": {"method": "r²SCAN", "program": "dft", "energy_above_hull_meV_per_atom": 84, "magnetic_order": "none"}, "notes_on_the_results": {"notes": ["The free electrons' plasma energy is 4.74 eV (4.7 across c and 4.9 along c). The mean ε₁ first rises through zero at 2.25 eV, but with an ε₂ of 13 that is too damped to count as a plasmon. The lowest zero that is sharp, or has little loss, is the plasmon at 11.67 eV.", "Up to 8 eV, the mean ε₂ of the transitions between bands has a local peak of 17 at 2.5 eV. It is already over 1 at 0.3 eV, the lowest energy that is looked at, so no onset is given. A clear window, in which it stays under 1 just above the plasmon, is looked for only where the plasmon lies under 5 eV.", "At 633 nm, depending on the polarisation, it reflects 55% across c and 62% along c, a contrast of 7 points.", "Between 0.5 and 5 eV, a small sphere of it in water absorbs with its most prominent peak at 2.27 eV, where its cross-section for each volume is 20 μm² per μm³ and ε is −3.4 + 7.0i for the polarisation that absorbs most. By 5 eV that cross-section has risen further, to 103. The sphere's plasmon needs ε₁ near −3.5 and a small ε₂.", "From 2.79 eV to 3.57 eV, ε₁ is negative for one polarisation and positive for another, and that is the widest of several such stretches. But to count as hyperbolic it has to be larger in size than ε₂ in both, and no such range is 0.05 eV wide. Within that stretch it comes nearest at 3.48 eV, where ε is −3.8 + 10i across c and 1.5 + 11i along c."]}, "run_times": {"this_property": ["r²SCAN single point with independent-particle optics (5 atoms, 576 k-points, 71 bands, k·p interpolation between the k-points): 46 s on 4 vCPUs (AMD EPYC)."]}}